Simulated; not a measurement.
{"formula": "RbH5P2O8", "space_group": "C2/c", "property": "spin–orbit splittings at the band edges", "method": {"name": "r²SCAN with spin–orbit coupling", "program": "dft", "known_error": "In our tests on 11 semiconductors with no atom heavier than tellurium, r²SCAN's split-off energies were typically 5% under the measured ones (in Carrier and Wei, arXiv:cond-mat/0403409), while its gaps are usually too narrow, and its spin splittings have had only one test against measurement (Sakano et al., arXiv:1205.3005)."}, "notes": ["The bands, and so the gap, were made self-consistent with spin–orbit coupling, with no atom moved.", "The crystal has an inversion, which with time reversal keeps every level twofold, so no band's spins are split.", "Coordinates of k are in the reciprocal axes of the conventional cell.", "The remaining notes are on the crystal's structure and ground state.", "The gap in r²SCAN is typically 20 to 30% too narrow, by our tests."], "values": {"r²SCAN_gap_without_the_coupling_eV": 6.48, "r²SCAN_gap_with_the_coupling_eV": 6.48, "valence_top_at": "near k = (0.87, 0.04, −0.25)", "conduction_bottom_at": "Γ", "valence_spin_splitting_meV": 0, "valence_spin_splitting_coefficient_α_eV_Å": 0, "conduction_spin_splitting_meV": 0, "conduction_spin_splitting_coefficient_α_eV_Å": 0}, "structure": {"cell": {"a": 10.263, "b": 7.778, "c": 9.578, "beta": 102.03}, "sites": [["Rb", "4a", 0, 0, 0], ["H", "4e", 0, 0.304, 0.25], ["H", "8f", 0.1574, 0.4599, 0.4804], ["H", "8f", 0.181, 0.2619, 0.8209], ["P", "8f", 0.1822, 0.4469, 0.1981], ["O", "8f", 0.0819, 0.2994, 0.1777], ["O", "8f", 0.1497, 0.4153, 0.5766], ["O", "8f", 0.179, 0.1311, 0.8136], ["O", "8f", 0.1897, 0.4573, 0.8368]], "relaxed_in": "r²SCAN", "starting_structure": "a calculated one from the Materials Project"}, "ground_state": {"method": "r²SCAN", "program": "dft", "energy_above_hull_meV_per_atom": 0, "magnetic_order": "none"}, "notes_on_the_results": {"notes": ["Without the coupling, neither edge is a threefold level that lies clear of the other bands, so no split-off energy is given."]}, "run_times": {"this_property": ["r²SCAN+SOC single point with band energies (32 atoms, 30 k-points, with a search for the band edges over many further k-points): 24 s on 16 vCPUs (AMD EPYC)."]}}